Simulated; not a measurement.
{"formula": "FePO4", "space_group": "Pc", "property": "electric field gradients and quadrupole couplings", "method": {"name": "r²SCAN+U (U = 2.5 eV on Fe)", "program": "dft", "known_error": "In our tests on 74 crystals, none a known magnet or with a U, 83 quadrupole couplings lay typically 10% from the measured ones, but small ones can be far off, and in four salts with nearly degenerate d orbitals Fe's Mössbauer splittings were mostly 1.6 to 3 times too large."}, "notes": ["The gradients are for atoms at rest. Vzz is the tensor's principal value of largest size. A coupling is the size of eQVzz/h, for the isotope's tabulated quadrupole moment Q (Stone, IAEA, INDC(NDS)-0833, 2021). A site's number counts its element's sites in the structure's order.", "The gradients are those of the magnetic state, whose order, uneven filling of the orbitals or slight distortion can give a site a gradient or an asymmetry that the structure's symmetry forbids. Where it makes a site's atoms differ, the largest is given. An NQR line leaves out the hyperfine field of that order, which would split it.", "The remaining notes are on the crystal's structure and ground state.", "In our tests on oxides, the gap in r²SCAN with a U missed measured ones by 0.5 eV on average, and was about as often too wide as too narrow.", "r²SCAN+U can choose the wrong magnetic order, or give one to a crystal that really has none."], "caution": "Some of these results are doubtful; see the notes after them.", "values": {"sites": {"Fe1": {"Vzz_1e21_V_per_m2": 1.95, "asymmetry": 0.26}, "Fe2": {"Vzz_1e21_V_per_m2": 1.76, "asymmetry": 0.44}, "P1": {"Vzz_1e21_V_per_m2": -0.5, "asymmetry": 0.96}, "P2": {"Vzz_1e21_V_per_m2": 0.62, "asymmetry": 0.59}, "O1": {"Vzz_1e21_V_per_m2": 10.5, "asymmetry": 0.09, "Vzz_axis": "towards a neighbouring P", "isotope": "17O", "quadrupole_coupling_size_MHz": 6.52, "highest_NQR_line_MHz": 1.95}, "O2": {"Vzz_1e21_V_per_m2": 9.84, "asymmetry": 0.2, "Vzz_axis": "towards a neighbouring P", "isotope": "17O", "quadrupole_coupling_size_MHz": 6.09, "highest_NQR_line_MHz": 1.81}, "O3": {"Vzz_1e21_V_per_m2": 10.4, "asymmetry": 0.1, "Vzz_axis": "towards a neighbouring P", "isotope": "17O", "quadrupole_coupling_size_MHz": 6.45, "highest_NQR_line_MHz": 1.93}, "O4": {"Vzz_1e21_V_per_m2": 9.13, "asymmetry": 0.37, "Vzz_axis": "at 14° to its shortest bond (to P)", "isotope": "17O", "quadrupole_coupling_size_MHz": 5.65, "highest_NQR_line_MHz": 1.65}, "O5": {"Vzz_1e21_V_per_m2": 9.83, "asymmetry": 0.17, "Vzz_axis": "towards a neighbouring P", "isotope": "17O", "quadrupole_coupling_size_MHz": 6.08, "highest_NQR_line_MHz": 1.81}, "O6": {"Vzz_1e21_V_per_m2": 9.59, "asymmetry": 0.23, "Vzz_axis": "towards a neighbouring P", "isotope": "17O", "quadrupole_coupling_size_MHz": 5.93, "highest_NQR_line_MHz": 1.76}, "O7": {"Vzz_1e21_V_per_m2": 10.7, "asymmetry": 0.01, "Vzz_axis": "towards a neighbouring P", "isotope": "17O", "quadrupole_coupling_size_MHz": 6.63, "highest_NQR_line_MHz": 1.99}, "O8": {"Vzz_1e21_V_per_m2": 9.48, "asymmetry": 0.31, "Vzz_axis": "at 12° to its shortest bond (to P)", "isotope": "17O", "quadrupole_coupling_size_MHz": 5.87, "highest_NQR_line_MHz": 1.73}}}, "structure": {"cell": {"a": 8.527, "b": 4.959, "c": 8.916, "beta": 94.17}, "sites": [["Fe", "2a", 0, 0.1074, 0], ["Fe", "2a", 0.4966, 0.3761, 0.2303], ["P", "2a", 0.3723, 0.1033, 0.5414], ["P", "2a", 0.8713, 0.3977, 0.3096], ["O", "2a", 0.2122, 0.0351, 0.04], ["O", "2a", 0.3792, 0.3266, 0.6605], ["O", "2a", 0.3954, 0.2239, 0.3872], ["O", "2a", 0.5005, 0.1095, 0.0805], ["O", "2a", 0.6998, 0.4914, 0.2877], ["O", "2a", 0.8879, 0.2043, 0.4444], ["O", "2a", 0.9191, 0.2544, 0.1687], ["O", "2a", 0.9767, 0.3549, 0.8407]], "relaxed_in": "r²SCAN+U (U = 2.5 eV on Fe)", "starting_structure": "a calculated one from the Alexandria database"}, "ground_state": {"method": "r²SCAN+U", "program": "dft", "energy_above_hull_meV_per_atom": 34, "magnetic_order": "antiferromagnetic"}, "notes_on_the_results": {"notes": ["By Löwdin's projections, O1's p orbital along the axis of Vzz holds 1.58 electrons, and the two across it 1.81 each on average; O3's p orbital along the axis of Vzz holds 1.58 electrons, and the two across it 1.81 each on average; O7's p orbital along the axis of Vzz holds 1.58 electrons, and the two across it 1.81 each on average. These counts move charge from anions to cations, so they compare only between sites with like neighbours, and to about 0.03 electron. In our tests such counts followed large changes of a gradient, but not always those of about 10%.", "Where the asymmetry is near 1, Vzz's sign and axis say little.", "The remaining notes are on the crystal's structure and ground state.", "The crystal lies 34 meV per atom above another structure of this formula, one from the Materials Project in space group P-1.", "Another structure of this formula, a measured one (COD 1518115) in space group P3_121, lies 17 meV per atom below the crystal."]}, "run_times": {"this_property": ["r²SCAN+U single point with electric field gradients (48 atoms, 60 k-points, spin-polarised): 4.2 min on 16 vCPUs (Intel Xeon).", "r²SCAN+U single point (48 atoms, 60 k-points, spin-polarised): 3.1 min on 16 vCPUs (Intel Xeon).", "Together these used 1.9 vCPU-hours."]}}